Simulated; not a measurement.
{"material": "amorphous Ge₃₀P₁₀Te₄₃Se₁₇", "nominal_atomic_percent": {"Ge": 30.0, "P": 10.0, "Se": 17.0, "Te": 43.0}, "how_its_cells_were_made": "A learned potential (a NEP) cooled 6 melts of about 100 atoms (starting temperature 1200 K) at 0.7 K/ps, under 0.3 GPa, and another, PET-MAD, annealed them. VASP, in r²SCAN+rVV10 without spin, then relaxed each glass's atoms and volume at 0 K. The melts were cooled under a load, which was chosen to bring six trial glasses near their measured densities. So fast a quench leaves more disorder than a real glass has, and the composition may really crystallise or unmix.", "cell": "Number 3 of 6. One cell's values scatter about the glass's.", "atoms_in_the_cell": {"Ge": 30, "P": 10, "Se": 17, "Te": 43}, "structure": {"method": "A learned potential's quench, last relaxed in r²SCAN+rVV10 by our DFT code.", "cubic_cell_side_angstrom": 14.546, "positions_angstrom": {"Ge": [[10.62, 9.14, 3.03], [1.7, 1.7, 2.0], [0.35, 1.43, 5.45], [12.08, 8.68, 10.59], [13.96, 1.34, 10.75], [11.57, 4.17, 8.23], [10.18, 2.48, 1.64], [7.01, 12.64, 10.1], [7.26, 3.55, 7.18], [10.97, 7.78, 13.09], [7.65, 9.01, 14.35], [10.02, 5.89, 11.35], [11.82, 5.31, 3.05], [4.82, 0.77, 7.0], [2.42, 8.73, 4.81], [7.5, 5.92, 10.93], [1.62, 8.91, 11.88], [5.15, 6.69, 6.64], [4.04, 3.15, 13.97], [12.44, 13.79, 8.08], [9.92, 12.54, 4.36], [1.08, 8.58, 8.46], [4.05, 10.62, 1.87], [11.32, 2.34, 5.22], [1.54, 12.69, 6.0], [13.81, 2.67, 14.26], [12.54, 10.28, 5.94], [9.88, 12.08, 11.95], [8.43, 9.0, 11.37], [4.49, 7.67, 10.02]], "P": [[2.2, 0.74, 4.08], [12.24, 12.87, 11.99], [11.91, 0.43, 11.39], [6.87, 7.81, 9.67], [12.03, 13.43, 14.18], [9.85, 1.39, 14.11], [3.92, 6.39, 11.97], [11.97, 1.03, 13.52], [9.8, 13.71, 14.03], [1.98, 13.08, 3.63]], "Se": [[11.68, 4.13, 0.83], [13.48, 3.3, 4.68], [3.17, 7.91, 13.46], [1.14, 1.31, 12.42], [14.06, 1.02, 1.53], [10.95, 0.94, 3.3], [3.65, 6.19, 8.39], [6.07, 6.21, 12.89], [11.07, 1.28, 7.34], [0.98, 10.27, 5.95], [9.08, 13.76, 10.33], [10.12, 10.24, 10.08], [4.18, 12.29, 3.63], [7.17, 1.1, 7.53], [7.33, 7.25, 7.53], [0.09, 0.12, 8.89], [4.68, 8.81, 5.61]], "Te": [[3.37, 2.13, 8.69], [8.68, 12.64, 1.43], [6.75, 10.93, 12.07], [4.17, 12.83, 7.63], [2.31, 3.72, 12.04], [3.31, 9.97, 10.09], [13.6, 10.3, 9.1], [6.72, 11.74, 7.68], [4.91, 14.1, 10.71], [5.01, 1.05, 4.41], [5.42, 4.38, 5.41], [10.72, 6.84, 8.96], [14.51, 11.01, 12.19], [6.52, 2.9, 13.12], [6.37, 0.13, 13.04], [3.53, 0.8, 0.41], [1.53, 3.19, 6.98], [9.61, 4.29, 5.89], [9.95, 10.97, 6.72], [6.85, 3.6, 9.87], [2.05, 9.0, 2.28], [0.92, 12.06, 0.13], [8.84, 6.57, 0.18], [7.76, 0.41, 4.7], [3.59, 11.76, 14.11], [13.07, 3.84, 10.82], [13.37, 6.95, 13.88], [13.94, 6.68, 7.03], [13.47, 13.7, 5.53], [6.25, 9.17, 2.13], [1.35, 6.37, 5.09], [8.32, 10.3, 4.47], [1.48, 4.31, 1.96], [13.05, 7.48, 2.03], [10.05, 10.15, 0.47], [9.11, 6.22, 2.93], [4.07, 4.94, 1.31], [0.58, 6.87, 10.65], [12.25, 11.26, 3.34], [7.19, 0.64, 1.93], [10.22, 3.28, 10.48], [7.9, 3.52, 2.3], [11.83, 7.72, 5.39]]}}, "density": {"method": "The volume that VASP's r²SCAN+rVV10 gave after the learned potential's quench.", "known_error": "It was about 4% under the measured density in 32 chalcogenide glasses and films.", "g_per_cm3": 5.03}, "thermal_conductivity": {"method": "Calculated by the harmonic theory of Allen and Feldman, in r²SCAN+rVV10 without spin, by our plane-wave PAW DFT code. That relaxed the cell's atoms again at its volume, to 0.003 eV/Å, and found its force constants by perturbation theory, at 300 eV and Γ. They were interpolated to 4×4×4 wavevectors. The long-ranged forces of the Born charges are left out in this cell, where the filled and empty levels at that k-point, which may be a defect's, lie within 0.5 eV, and the levels there are smeared by 0.05 eV. A mode's diffusivity sums its couplings to the others by the heat flux, and we gave that sum's delta function a Gaussian's standard deviation of 0.35 meV, which is four spacings of the lower half of the modes. The modes have Bose–Einstein statistics, and the structure is frozen at every temperature. Anharmonicity, the long free paths of sound waves, any electrons' heat and a film's interfaces are left out.", "known_error": "It usually reads low, and it failed its check on changes. For about 35 chalcogenide glasses and films at room temperature, it gave a median of about 0.75 of the measured value, and 0.6 to 1.15 for eight in ten. Most bulk selenides read about 0.7, as did Ge₂Sb₂Te₅, the best-measured film, while one laboratory's films and two Te-rich glasses mostly read high. It followed the changes among bulk Ge–Ga–Se glasses, but among like tellurides it did worse than assuming none. Other temperatures are unchecked, and many such glasses soften or crystallise below 600 K.", "at_300_k_w_per_m_k": 0.142, "along_x_y_and_z_at_300_k_w_per_m_k": [0.138, 0.138, 0.149], "by_temperature_w_per_m_k": {"100 K": 0.131, "150 K": 0.137, "200 K": 0.14, "250 K": 0.141, "300 K": 0.142, "400 K": 0.142, "500 K": 0.143, "600 K": 0.143}}, "run_times": ["r²SCAN+rVV10 relaxation, perturbation theory and Allen–Feldman sums in our DFT code (100 atoms): 955 s on 16 vCPUs (AMD EPYC)."]}